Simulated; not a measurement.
{"formula": "Sc2Hf4C3S3", "space_group": "C2/c", "property": "Bader charges", "method": {"name": "r²SCAN, with Bader's analysis of the density", "program": "our DFT code", "known_error": "In our tests on over 100 crystals, our DFT code's and VASP's mean charges of an element differed by 0.01 e in the median, and by about 0.3 e at most, in perchlorates, where our DFT code's match a calculation with all the electrons."}, "notes": ["A Bader charge is not an oxidation state: in a salt it's usually smaller, and in an alloy it also counts how the atoms share the space.", "Our own script averages the atoms' charges, and gives any maximum of the density on a bond between two like atoms of a non-metal or metalloid to those atoms.", "Electrons between the atoms, as in an electride, count as an atom's unless the density has a maximum there.", "The values leave out spin–orbit coupling."], "values": {"mean_charges_e": {"Sc": 1.68, "Hf": 1.91, "C": -2.25, "S": -1.42}, "mean_basin_volumes_Å3": {"Sc": 9.7, "Hf": 12.3, "C": 15.5, "S": 21.5}}, "structure": {"cell": {"a": 10.183, "b": 5.884, "c": 12.463, "beta": 105.85}, "sites": [["Sc", "8f", 0.0465, 0.0814, 0.8967], ["Hf", "8f", 0.1164, 0.4119, 0.0994], ["Hf", "8f", 0.2191, 0.4192, 0.4006], ["C", "4c", 0.25, 0.25, 0], ["C", "8f", 0.0851, 0.2552, 0.5], ["S", "4e", 0, 0.5819, 0.25], ["S", "8f", 0.1675, 0.0842, 0.2504]], "relaxed_in": "r²SCAN", "starting_structure": "a calculated one from the Open Quantum Materials Database"}, "ground_state": {"method": "r²SCAN", "program": "our DFT code", "energy_above_hull_meV_per_atom": 42, "magnetic_order": "none"}, "run_times": {"this_property": ["Our DFT code, r²SCAN single point with Bader charges (24 atoms, 240 k-points): 59 s on 16 vCPUs (Intel Xeon)."]}}